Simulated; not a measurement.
{"formula": "NaLa2(CO3)3F", "space_group": "P-6m2", "property": "lattice thermal conductivity", "of": {"temperature_K": 300}, "method": {"name": "the phonons' Boltzmann equation with three-phonon, four-phonon and isotope scattering, and wave-like tunnelling between branches, on forces from r²SCAN", "program": "The DFT code, and phono3py 4.13, with our own scripts for the force constants, the four-phonon rates and the isotopes' scattering", "known_error": "In our test of r²SCAN near 300 K on 44 crystals that are bonded in three dimensions, it lay typically 13% above single crystals' measured values and 50% above polycrystals', and one in ten was off by a factor of 2. Our first tests had four-phonon rates from the quartic constants alone. With this record's method, on r²SCAN's or r²SCAN+rVV10's forces from the DFT code, 68 crystals' conductivities near 300 K lay a median of 12% above their measured values, and missed them by a factor of 1.3 on average. Most of those have no molecular ion."}, "notes": ["The crystal is taken as perfectly ordered, and any mixing of its elements on one kind of site, as in a solid solution, would usually lower the conductivity, and greatly if their masses differ widely.", "The conductivity is a mean over directions, for the perfect lattice as it is at 0 K, whether or not that survives to this temperature.", "The force constants were fitted to the forces in 84 randomly displaced supercells, with Born charges found by perturbation theory with r²SCAN.", "The strongest bonds set the cubic forces' share, which says little of a loosely held atom.", "The carriers' medians are weighted by the heat that each mode carries, and that of the free path needn't be the product of the other two. These medians follow whichever modes still carry the heat, so more scattering can raise them.", "Branches are counted from the lowest at each wavevector.", "The phonons' mesh has 405 wavevectors, and a listed mode's share of the heat is that of all its equivalent wavevectors together. The modes nearest Γ also stand for the longer waves that the mesh misses, so their shares, and those of the lowest frequencies, depend on the mesh. The four-phonon rates are sampled at random, so the lifetime and share of a mode that is scattered mostly that way can be far off.", "Tunnelling between branches is in the conductivity, and is left out of the shares of the heat and of the medians.", "An element's sites are numbered in the order in which the structure lists them.", "Wavevectors q are in the reciprocal axes of the conventional cell.", "The remaining notes are on the crystal's structure and ground state.", "The gap in r²SCAN is typically 20 to 30% too narrow, by our tests."], "structure": {"cell": {"a": 5.099, "c": 8.657}, "sites": [["Na", "1a", 0, 0, 0], ["La", "2h", "1/3", "2/3", 0.2749], ["C", "1b", 0, 0, 0.5], ["C", "2i", "2/3", "1/3", 0.1938], ["O", "3k", 0.1456, 0.8544, 0.5], ["O", "6n", 0.8119, 0.1881, 0.1964], ["F", "1c", "1/3", "2/3", 0]], "relaxed_in": "r²SCAN", "starting_structure": "a calculated one from the Open Quantum Materials Database"}, "values": {"conductivity_W_per_m_K": 2.7, "conductivity_by_axis_W_per_m_K": {"a": 2.6, "b": 2.6, "c": 2.9}, "isotopically_pure_conductivity_W_per_m_K": 2.7, "conductivity_in_100_nm_grains_W_per_m_K": 2.3, "conductivity_by_axis_within_one_100_nm_grain_W_per_m_K": {"a": 2.2, "b": 2.2, "c": 2.5}, "frequency_below_which_heat_is_carried_in_100_nm_grains_cm-1": {"50%": 73, "90%": 198}, "percent_of_heat_by_the_lowest_three_branches_in_100_nm_grains": 60, "lattice_thermal_diffusivity_mm2_per_s": 1.2, "isochoric_heat_capacity_MJ_per_m3_K": 2.25, "heat_carriers": {"median_free_path_nm": null, "median_speed_km_per_s": 2.6, "median_lifetime_ps": null, "percent_of_heat_capacity_that_carries_half_the_heat": null}, "frequency_below_which_heat_is_carried_cm-1": {"50%": 68, "90%": 187}, "percent_of_heat_by_frequency_cm-1": {"0 to 25": 7, "25 to 50": 17, "50 to 75": 33, "75 to 100": 16, "100 to 125": 9, "125 to 150": 3, "150 to 175": 3, "175 to 200": 3, "200 to 225": 3, "225 to 250": 2, "over 250": 3}, "percent_of_heat_by_branch": {"1": 19, "2": 26, "3": 20, "4": 6, "5": 3, "6": 7, "7 to 48": 19}, "modes_that_carry_the_most_heat": [{"branch": 3, "at": "q = (1/9, 0, 0)", "equivalent_wavevectors": 6, "frequency_cm-1": 53, "speed_km_per_s": 6.0, "lifetime_ps": null, "percent_of_heat": null}, {"branch": 3, "at": "q = (1/9, 0, 1/5)", "equivalent_wavevectors": 12, "frequency_cm-1": 61, "speed_km_per_s": 5.1, "lifetime_ps": null, "percent_of_heat": null}, {"branch": 2, "at": "q = (1/9, 0, 1/5)", "equivalent_wavevectors": 12, "frequency_cm-1": 43, "speed_km_per_s": 3.7, "lifetime_ps": null, "percent_of_heat": null}, {"branch": 1, "at": "q = (1/9, 0, 0)", "equivalent_wavevectors": 6, "frequency_cm-1": 20, "speed_km_per_s": 2.4, "lifetime_ps": null, "percent_of_heat": null}, {"branch": 1, "at": "q = (1/9, 0, 1/5)", "equivalent_wavevectors": 12, "frequency_cm-1": 32, "speed_km_per_s": 2.6, "lifetime_ps": null, "percent_of_heat": null}, {"branch": 3, "at": "q = (0, 0, 1/5)", "equivalent_wavevectors": 2, "frequency_cm-1": 47, "speed_km_per_s": 5.9, "lifetime_ps": null, "percent_of_heat": null}, {"branch": 2, "at": "q = (1/9, 1/9, 1/5)", "equivalent_wavevectors": 12, "frequency_cm-1": 53, "speed_km_per_s": 3.2, "lifetime_ps": null, "percent_of_heat": null}, {"branch": 2, "at": "q = (1/9, 0, 2/5)", "equivalent_wavevectors": 12, "frequency_cm-1": 57, "speed_km_per_s": 3.7, "lifetime_ps": null, "percent_of_heat": null}], "heat_capacity_weighted_anharmonic_linewidth_percent_of_frequency": 2.8, "cubic_forces_at_classical_thermal_displacements_percent_of_harmonic": 13, "four_phonon_percent_of_heat_carrying_phonons_scattering": 15, "tunnelling_percent_of_conductivity": 12}, "ground_state": {"method": "r²SCAN", "program": "dft", "energy_above_hull_meV_per_atom": 0, "magnetic_order": "none"}, "notes_on_the_results": {"notes": ["The isotopes' scattering is by Tamura's formula, with each atom's density of modes from our own sum over 20,833 wavevectors, in place of phono3py's widths.", "The four-phonon rates are our own sum of the golden rule. Beside the quartic constants, their amplitude has the cubic ones in second order, which cancel much of the quartic term where stiff bonds swing.", "Resonances, which the three-phonon rates already count, are subtracted from the four-phonon ones, and a rate that then falls below zero is set to zero.", "In a piezoelectric crystal single modes' lifetimes are sensitive to the dynamical quadrupoles, which are left out. So the listed modes have no lifetimes or shares of the heat, and only the speed is given for the carriers.", "The conductivity would be 19% higher without four-phonon scattering, and 1% lower in the relaxation-time approximation.", "Our own correction for the longest sound waves, which phono3py's mesh samples poorly, gives 11% of the conductivity.", "The grains' walls are taken to scatter every phonon. The conductivity in grains includes 0.34 W/(m K) of tunnelling, which was calculated again with the walls' scattering added to the modes' widths. The values by axis within one grain include tunnelling.", "Tunnelling isn't calculated again for the mean values without four-phonon scattering and with one isotope of each element, but is held at 0.33 W/(m K).", "By the fitted force constants, the lowest optical mode at Γ is 64 cm⁻¹, moving the atoms mostly perpendicular to c, with 100% of its kinetic energy on O (99% on O1); and the lowest mode of the waves that double the cell, at A, is 43 cm⁻¹, moving the atoms mostly perpendicular to c, with 59% of its kinetic energy on La and 23% on O (23% on O2). A mode can be low because its atoms are heavy, so these shares needn't show which atom is held most loosely.", "A separate calculation of its harmonic spectrum, by frozen waves, found no imaginary mode at its own wavevectors."]}, "run_times": {"this_property": ["Drawing of randomly displaced supercells: 3 s on 4 vCPUs (Intel Xeon).", "r²SCAN single point, 72 runs: from 8 s (80 atoms, 4 k-points) to 17 s (80 atoms, 2×2×2 k-mesh) on 16 vCPUs (AMD EPYC), summing to 12 min.", "r²SCAN single point, 16 runs (48 atoms): from 15 s (6 k-points) to 24 s (2×2×2 k-mesh) on 4 vCPUs (AMD EPYC), summing to 5.2 min.", "r²SCAN DFPT permittivity and Born charges with their ground state (16 atoms, 75 k-points, further k-points of its own for the field's response): 15 s on 16 vCPUs (AMD EPYC).", "phono3py and our own script, phonon Boltzmann transport with three-phonon scattering and randomly sampled four-phonon processes, after a fit of force constants to given forces (16 atoms, 405 three-phonon q-points): 14 min on 16 vCPUs (AMD EPYC).", "Together these used 7.5 vCPU-hours."]}}